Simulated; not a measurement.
{"formula": "La2MgPd3Si4", "space_group": "P-4m2", "property": "plasma frequency and Fermi velocity", "method": {"name": "r²SCAN", "program": "The DFT code and BoltzTraP2 26.3.1", "known_error": "In our tests on 28 metals, its plasma frequencies missed the measured ones by 13% in the median and were mostly too high, most of all in the magnets Fe and FeSn, at 1.7 and 2.6 times the measured."}, "notes": ["BoltzTraP2 interpolated the bands from 276 irreducible k-points. The sums over the Fermi surface are at 300 K, without spin–orbit coupling. The plasma frequency is Drude's, unscreened. All electrons are taken to have one mean free path λ, which isn't calculated. Correlations that make electrons heavier are left out."], "values": {"plasma_frequency_eV": 4.43, "rms_fermi_velocity_1e5_m_per_s": 6.45, "resistivity_times_mean_free_path_1e-16_ohm_m2": 16.5, "lowest_plasma_frequency_eV": 2.74, "highest_plasma_frequency_eV": 5.07, "resistivity_times_mean_free_path_along_best_axis_1e-16_ohm_m2": 12.8, "resistivity_times_mean_free_path_along_worst_axis_1e-16_ohm_m2": 39.3}, "structure": {"cell": {"a": 4.267, "c": 10.43}, "sites": [["La", "2g", 0, 0.5, 0.2599], ["Mg", "1a", 0, 0, 0], ["Pd", "1b", 0.5, 0.5, 0], ["Pd", "2g", 0, 0.5, 0.6146], ["Si", "1c", 0.5, 0.5, 0.5], ["Si", "1d", 0, 0, 0.5], ["Si", "2g", 0, 0.5, 0.8529]], "relaxed_in": "r²SCAN", "starting_structure": "a calculated one from the Alexandria database"}, "ground_state": {"method": "r²SCAN", "program": "dft", "energy_above_hull_meV_per_atom": 37, "magnetic_order": "none"}, "notes_on_the_results": {"notes": ["The plasma frequency is 5.07 eV in the ab plane and 2.74 along c, with a root mean square of 4.43. On their own k-mesh, these sums have 0.34 states per eV and atom at the Fermi level.", "The resistivity times λ is 12.8 × 10⁻¹⁶ Ω m² in the ab plane and 39.3 along c, with a harmonic mean of 16.5."]}, "run_times": {"this_property": ["r²SCAN single point with band energies (10 atoms, 256 k-points, bands at 50 k-points): 30 s on 4 vCPUs (AMD EPYC).", "r²SCAN single point with band energies, 4 runs (10 atoms, 256 k-points): from 13 s (bands at 126 k-points) to 23 s (bands at 276 k-points) on 16 vCPUs (AMD EPYC), summing to 79 s.", "BoltzTraP2, band interpolation and Boltzmann transport, 3 runs (10 atoms, 5 bands): from 3 s (50 irreducible k-points) to 4 s (276 irreducible k-points) on 4 vCPUs (AMD EPYC), summing to 10 s.", "Together these used 24 vCPU-minutes."]}}